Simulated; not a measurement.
{"formula": "MoFe14Al", "space_group": "Cmmm", "property": "magnetic ground state among collinear orders", "method": {"name": "r²SCAN", "program": "dft", "known_error": "On metals of V to Ni other than oxides and halides in our tests, it told rightly whether a magnet has a net moment or is an antiferromagnet in 82 of 96, made strong magnets' net moments 14% too large on average, and gave moments to 13 of 22 that have no magnetic order. Its competing phases and elements may have used any of our builds. Put on one zero, their energies agreed within 0.13 meV per atom in nine of ten, but about one magnetic run in fifty ended in another state."}, "notes": ["The moments are spins alone, and a site's is that within a sphere whose radius is about 0.4 of its atom's shortest bond.", "A label such as Fe1 counts that element's sites, in the structure's order.", "Moments that are too large can reverse the polarisation's sign, as they do in iron.", "r²SCAN puts the magnetic metals Cr, Fe and Co too low in energy beside many of their compounds, so one that has been made can seem unstable, most of all where that element is among its competing phases.", "In our tests r²SCAN made most magnetic metals' net moments too large, a few by over half. A weak moment can be several times too large, and even a large one may not be real."], "caution": "Some of these results are doubtful; see the notes after them.", "structure": {"cell": {"a": 5.851, "b": 8.116, "c": 8.123}, "sites": [["Mo", "2a", 0, 0, 0], ["Fe", "2c", 0.5, 0, 0.5], ["Fe", "2d", 0, 0, 0.5], ["Fe", "4e", 0.25, 0.25, 0], ["Fe", "4f", 0.25, 0.25, 0.5], ["Fe", "8n", 0, 0.2535, 0.2496], ["Fe", "8o", 0.2474, 0, 0.2573], ["Al", "2b", 0.5, 0, 0]], "relaxed_in": "r²SCAN", "starting_structure": "a calculated one from the Alexandria database"}, "values": {"magnetic_order": "ferrimagnetic", "kind_of_order_is_decided_in_this_method": true, "net_moment_μB_per_formula_unit": 34.71, "magnetisation_T": 2.1, "site_moments_μB": {"Mo": -0.64, "Fe1": 2.82, "Fe2": 2.74, "Fe3": 2.39, "Fe4": 2.83, "Fe5": 2.76, "Fe6": 2.65, "Al": -0.12}, "spin_polarisation_at_fermi_level_percent": -27, "list_of_orders": [{"order": "parallel spins on Fe1, Fe2, Fe3, Fe4, Fe5 and Fe6 with Mo opposed", "energy_meV_per_magnetic_atom": 0}, {"order": "spins opposed in none of the Fe2–Fe6 pairs at 2.45 Å, none of the Fe1–Fe6 pairs at 2.46 Å, none of the Fe5–Fe6 pairs at 2.49 Å, half of the Fe3–Fe5 pairs at 2.50 Å and none of the Fe3–Fe3 pairs at 2.93 Å", "energy_meV_per_magnetic_atom": 38}, {"order": "spins opposed in none of the Fe2–Fe6 pairs at 2.45 Å, none of the Fe1–Fe6 pairs at 2.46 Å, none of the Fe5–Fe6 pairs at 2.49 Å, half of the Fe3–Fe5 pairs at 2.50 Å and all of the Fe3–Fe3 pairs at 2.93 Å", "energy_meV_per_magnetic_atom": 39}, {"order": "spins opposed in all of the Fe2–Fe6 pairs at 2.45 Å, none of the Fe1–Fe6 pairs at 2.46 Å, none of the Fe5–Fe6 pairs at 2.49 Å, none of the Fe3–Fe5 pairs at 2.50 Å and none of the Fe3–Fe3 pairs at 2.93 Å", "energy_meV_per_magnetic_atom": 102}]}, "ground_state": {"method": "r²SCAN", "program": "dft", "energy_above_hull_meV_per_atom": 51}, "notes_on_the_results": {"notes": ["By their coarse meshes of k-points, the list's energies can be several meV off.", "The polarisation is averaged over about 0.1 eV, and is negative since it favours the minority spin.", "This is the lowest state found from 49 collinear starts. The list's distances and energies, per Fe, are from rougher runs with fewer k-points, on the structure relaxed from parallel spins. With the two compared states relaxed and with the full k-points, the best other state whose large spins aren't parallel lies 36 meV per Fe higher. The list leaves out further states, from +106 up."]}}